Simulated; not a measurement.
{"formula": "NaBa4F10", "space_group": "C2/m", "property": "refractive index and optical absorption", "method": {"name": "r²SCAN by independent particles, moved to HSE06's gap, without excitons, local fields, phonons or spin–orbit coupling", "program": "dft", "known_error": "We have no test on magnets, and in our tests on 54 other crystals with direct gaps over 1.2 eV, it missed the refractive index measured below the gap by 3% on average."}, "notes": ["The onsets share the error of HSE06's gap. We have no test on such magnets, and in our tests on 44 magnetic insulators of 3d metals HSE06 missed the measured gap by 0.7 eV on average.", "Coordinates of k are in the reciprocal axes of the conventional cell.", "The remaining notes are on the crystal's structure and ground state.", "Where the moments lie on non-metals, the gap in r²SCAN can be far narrower than a hybrid functional's.", "r²SCAN can choose the wrong magnetic order, or give one to a crystal that really has none."], "caution": "Some of these results are doubtful; see the notes after them.", "values": {"refractive_index_at_long_wavelengths": 1.5, "electronic_permittivity": 2.24, "refractive_index_at_589_nm": 1.51, "refractive_index_at_589_nm_by_polarisation": {"at 19° from c": 1.47, "along b": 1.48, "at 12° from a": 1.58}, "birefringence_at_long_wavelengths": 0.092, "birefringence_at_589_nm": 0.111, "abbe_number": 42, "onset_of_direct_absorption_at_1_per_μm_eV": 3.75, "onset_above_band_gap_eV": 0.27, "onset_of_direct_absorption_at_10_per_μm_eV": 5.19, "direct_absorption_at_589_nm_per_μm": 0, "efficiency_of_an_ideal_solar_cell_0.5_μm_thick_by_direct_absorption_percent": 0.5}, "structure": {"cell": {"a": 7.525, "b": 4.374, "c": 16.963, "beta": 96.85}, "sites": [["Na", "2a", 0, 0, 0], ["Ba", "4i", 0.1954, 0, 0.6067], ["Ba", "4i", 0.4138, 0, 0.1804], ["F", "4i", 0.0654, 0, 0.1301], ["F", "4i", 0.1529, 0, 0.447], ["F", "4i", 0.238, 0, 0.7653], ["F", "4i", 0.3757, 0, 0.0115], ["F", "4i", 0.4561, 0, 0.339]], "relaxed_in": "r²SCAN", "starting_structure": "a calculated one from the Alexandria database"}, "ground_state": {"method": "r²SCAN", "program": "dft", "energy_above_hull_meV_per_atom": 12, "magnetic_order": "ferromagnetic", "kind_of_order_is_decided_in_this_method": false}, "notes_on_the_results": {"notes": ["Every transition is moved up by 1.79 eV, which makes the least direct gap 3.58 eV, as in HSE06. The band gap in HSE06 is 3.49 eV, and without phonons nothing is absorbed between the two.", "The transition across r²SCAN's least direct gap, at a point near k = (0.9, 0.1, −0.08), is forbidden or nearly so: its Kane energy 2|p|²/m is under 0.01 eV. No transition at that point up to 3.0 eV higher has a mean Kane energy of 1 eV.", "Some polarisation reaches 1 per μm at 3.65 eV, and at 3.88 eV all of them do, a spread of 0.24 eV. The first polarisation lies at 20° from a and the last along b, 90° apart.", "Up to 11 eV, the mean ε₂, smoothed by 0.1 eV, has peaks of 0.30 at 4.1 eV and 0.78 at 5.3 eV.", "The shift exceeds the gap that it corrects, so the strength of the absorption near the edge is uncertain. Where that absorption is strong, the index is uncertain too, even at long wavelengths. In a magnet one shift for all transitions is crude, and those within an ion's own shell, which colour many such crystals, are missing.", "The remaining notes are on the crystal's structure and ground state.", "The crystal's relaxation began in space group R-3m with 15 atoms in the primitive cell, and didn't keep that symmetry.", "The magnetic order is undecided, since an order that lay near or below parallel spins in rougher runs has no final run on this structure."]}, "run_times": {"this_property": ["HSE06 single point with band energies (15 atoms, 30 k-points, bands at 7 k-points, spin-polarised): 37 s on 16 vCPUs (Intel Xeon).", "r²SCAN single point with independent-particle optics (15 atoms, 150 k-points, 135 bands, k·p interpolation between the k-points, spin-polarised): 64 s on 16 vCPUs (Intel Xeon).", "r²SCAN single point with independent-particle optics (15 atoms, 150 k-points, 1 k-point for the optics, 44 empty bands, spin-polarised): 26 s on 16 vCPUs (AMD EPYC).", "Together these used 34 vCPU-minutes."]}}